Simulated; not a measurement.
{"formula": "LaFe2In", "space_group": "Pmma", "property": "Bader charges", "method": {"name": "r²SCAN, with Bader's analysis of the density", "program": "our DFT code", "known_error": "In our tests on over 100 crystals, our DFT code's and VASP's mean charges of an element differed by 0.01 e in the median, and by about 0.3 e at most, in perchlorates, where our DFT code's match a calculation with all the electrons."}, "notes": ["Sites are numbered by element in the order of the structure's list, and are given only where an element's atoms differ by 0.05 e or more.", "A Bader charge is not an oxidation state: in a salt it's usually smaller, and in an alloy it also counts how the atoms share the space.", "Our own script averages the atoms' charges, and gives any maximum of the density on a bond between two like atoms of a non-metal or metalloid to those atoms.", "Electrons between the atoms, as in an electride, count as an atom's unless the density has a maximum there.", "The remaining notes are on the crystal's structure and ground state.", "r²SCAN puts the magnetic metals Cr, Fe and Co too low in energy beside many of their compounds, so one that has been made can seem unstable, most of all where that element is among its competing phases.", "r²SCAN can give a metal moments that are too large, or that the real one lacks, and can choose the wrong order."], "caution": "The crystal's structure or ground state is in some doubt; see the notes after the results.", "values": {"mean_charges_e": {"La": 1.29, "Fe": -0.29, "In": -0.72}, "charges_of_unlike_sites_e": {"Fe1": -0.25, "Fe2": -0.32}, "mean_basin_volumes_Å3": {"La": 23.8, "Fe": 15.4, "In": 28.4}}, "structure": {"cell": {"a": 5.319, "b": 4.079, "c": 7.645}, "sites": [["La", "2e", 0.25, 0, 0.3088], ["Fe", "2b", 0, 0.5, 0], ["Fe", "2e", 0.25, 0, 0.9283], ["In", "2f", 0.25, 0.5, 0.6804]], "relaxed_in": "r²SCAN", "starting_structure": "a calculated one from the Alexandria database"}, "ground_state": {"method": "r²SCAN", "program": "our DFT code", "energy_above_hull_meV_per_atom": 159, "magnetic_order": "ferromagnetic", "kind_of_order_is_decided_in_this_method": false}, "notes_on_the_results": {"notes": ["The remaining notes are on the crystal's structure and ground state.", "The magnetic order is undecided, since the lowest states are too close to rank with confidence."]}, "run_times": {"this_property": ["Our DFT code, r²SCAN single point with Bader charges (8 atoms, 560 k-points, spin-polarised): 36 s on 16 vCPUs (AMD EPYC)."]}}